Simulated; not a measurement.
{"formula": "CeRu2Si2", "space_group": "I4/mmm", "property": "relaxed structure and ground state", "method": {"name": "r²SCAN", "program": "VASP 6.6.1", "in_general": "The crystal is relaxed with density functional theory in VASP, a plane-wave PAW code, using r²SCAN, a meta-GGA functional, with spin. DFT starts from a learned potential's guess (PET-MAD or PET-OMat) where that lies near the starting structure, and from the starting structure too where the guess goes far. A few collinear magnetic orders are tried wherever a moment survives, and the relaxation keeps the starting symmetry unless such an order lowers it. All this is at 0 K, for perfectly ordered crystals, without zero-point energy, spin–orbit coupling, a Hubbard U or long-range dispersion forces. VASP gives the energies, forces and stresses, and our own optimiser moves the atoms and the cell, with the stress corrected for the finite cutoff."}, "notes": ["r²SCAN leaves the 4f electron of trivalent Ce at the Fermi level, which can make an insulator a metal. A partly filled 4f shell has several states in r²SCAN, and a calculation can end in one that is up to 0.1 eV per atom above the lowest."], "values": {"volume_Å3_per_atom": 17.16, "density_g_per_cm3": 7.71, "formation_energy_eV_per_atom": -0.944, "cohesive_energy_eV_per_atom": 6.13, "band_gap_eV": 0.0, "magnetic_order": "ferromagnetic", "net_spin_moment_μB_per_formula_unit": 0.95, "largest_atomic_spin_moment_μB": 0.83}, "structure": {"cell": {"a": 4.202, "c": 9.716}, "sites": [["Ce", "2a", 0, 0, 0], ["Ru", "4d", 0, 0.5, 0.25], ["Si", "4e", 0, 0, 0.3645]], "relaxed_in": "r²SCAN", "starting_structure": "a measured one from the Crystallography Open Database", "before_relaxation": {"space_group": "I4/mmm", "cell": {"a": 4.185, "c": 9.794}, "sites": [["Ce", "2a", 0, 0, 0], ["Ru", "4d", 0, 0.5, 0.25], ["Si", "4e", 0, 0, 0.3684]]}}, "measured": ["Measured at an unlisted temperature: a = 4.185 Å and c = 9.794 Å (Lejay et al., Journal of Crystal Growth 130, 238, 1993; COD 1527725). The relaxed volume is the same. In the measured cell, the relaxed fractional coordinates put every atom within 0.04 Å of its measured place."], "notes_on_the_results": {"notes": ["Relaxed CeRu₂Si₂: space group I4/mmm, 5 atoms in the primitive cell, 17.16 Å³ per atom, 7.71 g/cm³", "Neighbours: Ce has 8 Ru at 3.21 Å and 8 Si at 3.25 Å [2 more Si at 3.54 Å]. Ru has 4 Si at 2.38 Å, 4 Ru at 2.97 Å and 4 Ce at 3.21 Å. Si has 4 Ru at 2.38 Å, 1 Si at 2.63 Å and 4 Ce at 3.25 Å [1 more Ce at 3.54 Å].", "Formation energy: −0.944 eV per atom, from fcc Ce (space group Fm-3m), hcp Ru (space group P6_3/mmc) and Si (space group Fd-3m).", "Magnetism: ferromagnetic, with a net moment of 0.95 μB per formula unit (μ₀M = 0.129 T). The moments within atomic spheres, whose radii are about 0.4 of each atom's shortest bond and so grow with it, are Ce 0.83, Ru −0.03 μB.", "This is the lowest state found from six collinear starts. On the structure relaxed from parallel spins, rougher runs with fewer k-points give the states these energies in meV per Ce, by the share of Ce–Ce pairs that are opposed: parallel, 0; 1/4 at 4.20 Å and 1/4 at 5.69 Å, +11.5; half at 4.20 Å and half at 5.69 Å, +65; none at 4.20 Å and all at 5.69 Å, +66; all at 4.20 Å and half at 5.69 Å, +79. With each relaxed and with the full k-points, the best other state of short period lies 27 meV per Ce higher. An order that turns over less often, as with two layers up and two down, or unevenly, as with one spin in four, lies closer to parallel spins, at +10.4 meV per Ce with the full k-points, but isn't counted as the best other state. The list leaves out the state without moments, which lies at +132.", "Band gap (r²SCAN): none, so it is a metal. The density of states at the Fermi level, averaged over about 0.1 eV, is 0.62 per eV per atom. Its spin polarisation is 34%, in favour of the majority spin."]}, "run_times": {"this_calculation": ["VASP, r²SCAN single point, 9 runs: from 83 s (5 atoms, 75 k-points, spin-polarised, light settings) to 49 min (10 atoms, 128 k-points, spin-polarised, light settings) on 4 vCPUs (AMD EPYC), summing to 2.0 h.", "VASP, r²SCAN single point, 3 runs (spin-polarised): from 28 min (10 atoms, 288 k-points) to 3.2 h (20 atoms, 144 k-points) on 16 vCPUs, summing to 5.7 h.", "The learned potential PET-OMat, finite-difference Hessian to precondition DFT's relaxation, 3 runs: from 9 s (10 atoms) to 10 s (20 atoms) on 4 vCPUs (AMD EPYC), summing to 29 s.", "VASP, r²SCAN relaxation, 2 runs (spin-polarised): 2.5 min (5 atoms, 245 k-points, 3 steps) and 25 min (10 atoms, 120 k-points, 2 steps) on 16 vCPUs (AMD EPYC).", "VASP, r²SCAN relaxation (20 atoms, 144 k-points, spin-polarised, 3 steps): 77 min on 32 vCPUs (AMD EPYC).", "VASP, r²SCAN single point with band energies (5 atoms, 576 k-points, bands at 153 k-points, spin-polarised): 3.2 min on 16 vCPUs (Intel Xeon).", "Together these used 148 vCPU-hours."]}}